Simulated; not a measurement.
{"formula": "Al2Sn(BO3)2F2", "space_group": "I4_1/amd", "property": "band gap", "method": {"name": "HSE06, without phonons or spin–orbit coupling, but for the values that name the coupling", "program": "dft"}, "notes": ["The change that spin–orbit coupling makes to the gap is from HSE06 made self-consistent with it.", "Coordinates of k are in the reciprocal axes of the conventional cell."], "structure": {"origin_choice": 2, "cell": {"a": 11.868, "c": 10.301}, "sites": [["Al", "16f", 0.1229, 0, 0], ["Sn", "8e", 0, 0.25, 0.1565], ["B", "16h", 0, 0.0851, 0.7761], ["O", "16h", 0, 0.0138, 0.8801], ["O", "32i", 0.0957, 0.1276, 0.72], ["F", "16g", 0.2294, 0.4794, 0.875]], "relaxed_in": "r²SCAN", "starting_structure": "a measured one from the Crystallography Open Database"}, "values": {"band_gap_eV": 5.33, "gap_type": "indirect, but nearly direct", "valence_top_at": "Γ", "conduction_bottom_at": "zone-boundary point k = (1, 0, 0)", "least_direct_gap_eV": 5.35, "least_direct_gap_at": "zone-boundary point k = (1, 0, 0)", "band_gap_with_spin_orbit_eV": 5.31, "least_direct_gap_with_spin_orbit_eV": 5.33}, "ground_state": {"method": "r²SCAN", "program": "dft", "energy_above_hull_meV_per_atom": 0, "band_gap_eV": 4.69, "band_gap_with_spin_orbit_eV": 4.67, "magnetic_order": "none"}, "notes_on_the_results": {"on_the_method": {"known_error": "In our tests on crystals other than halides to which it gave 4 to 6 eV, HSE06 missed 14 measured band gaps by 0.4 eV on average, nearly always too narrow, and 28 edges of absorption by as much, either way."}}, "run_times": {"this_property": ["HSE06 single point with band energies (52 atoms, 2×2×2 k-mesh, bands at 1 k-point): 34 s on 16 vCPUs (AMD EPYC).", "HSE06 single point (52 atoms, 2×2×2 k-mesh): 21 s on 16 vCPUs (AMD EPYC).", "HSE06+SOC single point (52 atoms, 2×2×2 k-mesh): 1.8 min on 32 vCPUs (AMD EPYC).", "Together these used 73 vCPU-minutes."]}}